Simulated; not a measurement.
{"formula": "K2TeClF5", "space_group": "P2_1/c", "property": "relaxed structure and formation energy", "method": {"name": "r²SCAN", "program": "dft", "known_error": "On oxides and halides in our tests, it missed measured formation enthalpies by 0.07 eV per atom and volumes by 1% on average. Its competing phases and elements may have used any of our builds. Put on one zero, their energies agreed within 0.13 meV per atom in nine of ten, but about one magnetic run in fifty ended in another state."}, "notes": ["A learned potential took the relaxation's first steps, and DFT finished it. No distortion of lower symmetry was looked for, except any that an order of spins or orbitals brings, so the crystal may be unstable against one.", "The values with spin–orbit coupling rest on a further run, with no atom moved. All the others leave it out.", "The hull is built from a list of measured and predicted phases of these elements, in the same method. Most of those were relaxed by a learned potential and then loosely by DFT, which in a few left the potential's cell as it was.", "A label such as K1 counts that element's sites, in the structure's order.", "The formation energy is relative to bcc K, trigonal Te, Cl₂ molecules and F₂ molecules.", "Our list of phases has no other structure of this formula, so none was compared.", "The gap of a halide in r²SCAN is typically 25 to 35% too narrow, by our tests.", "With spin–orbit coupling a gap in r²SCAN is usually too narrow, so it needn't be nearer the real one than the gap without."], "caution": "Some of these results are doubtful; see the notes after them.", "values": {"formation_energy_eV_per_atom": -2.503, "energy_above_hull_meV_per_atom": 0, "cohesive_energy_eV_per_atom": 3.58, "band_gap_eV": 5.25, "gap_is_direct": true, "least_direct_gap_eV": 5.25, "density_g_per_cm3": 3.16, "volume_Å3_per_atom": 19.66, "magnetic_order": "none", "formation_energy_with_spin_orbit_eV_per_atom": -2.495, "band_gap_with_spin_orbit_eV": 5.09, "least_direct_gap_with_spin_orbit_eV": 5.09, "dimensions_of_bonding": 3, "is_polar": false, "nearest_neighbours_Å": {"Te–F": 1.91, "K–F": 2.64, "K–Cl": 3.08}, "neighbours": {"K1": "5 F at 2.64 to 3.00 Å and 3 Cl (1 at 3.08, 1 at 3.11 and 1 at 3.19 Å)", "K2": "8 F at 2.73 to 3.24 Å and 2 Cl at 3.19 and 3.22 Å [1 more F at 3.74 Å]", "Te": "5 F (1 at 1.91, 2 at 1.97 and 2 at 2.01 Å)", "Cl": "5 K at 3.08 to 3.22 Å", "F1 and F4": "1 Te at 1.91 to 2.01 Å and 3 K at 2.73 to 3.24 Å", "F2 and F3": "1 Te at 1.97 Å and 2 K at 2.64 to 2.88 Å", "F5": "1 Te at 2.01 Å and 3 K (1 at 2.67, 1 at 2.84 and 1 at 2.89 Å)"}, "lowest_mixture_of_other_formulas": [{"formula": "KTeF5", "space_group": "Pbcm", "share_of_atoms": 0.778, "formation_energy_eV_per_atom": -2.576, "structure_is_from": "the Materials Project"}, {"formula": "KCl", "space_group": "Fm-3m", "share_of_atoms": 0.222, "formation_energy_eV_per_atom": -2.238, "structure_is_from": "the Materials Project"}], "energy_above_that_mixture_meV_per_atom": -2}, "measured": ["Measured at an unlisted temperature: a = 4.590 Å, b = 10.490 Å, c = 15.526 Å and β = 106.03° (Koordinatsionnaya Khimiya 10, 340, 1984; COD 1530013). The relaxed volume is 1.5% smaller. In the measured cell, the relaxed fractional coordinates put every atom within 0.08 Å of its measured place.", "Measured: volume 19.96 Å³/atom (diffraction)."], "structure": {"cell": {"a": 4.549, "b": 10.495, "c": 15.427, "beta": 106.06}, "sites": [["K", "4e", 0.1477, 0.0772, 0.3943], ["K", "4e", 0.1791, 0.6564, 0.4217], ["Te", "4e", 0.3287, 0.6315, 0.6809], ["Cl", "4e", 0.3339, 0.1302, 0.5983], ["F", "4e", 0.071, 0.139, 0.9015], ["F", "4e", 0.1196, 0.0057, 0.2278], ["F", "4e", 0.1292, 0.7427, 0.2407], ["F", "4e", 0.3575, 0.504, 0.5863], ["F", "4e", 0.3675, 0.7256, 0.0978]], "relaxed_in": "r²SCAN", "before_relaxation": {"source": "a measured one from the Crystallography Open Database", "space_group": "P2_1/c", "cell": {"a": 4.59, "b": 10.49, "c": 15.526, "beta": 106.03}, "sites": [["K", "4e", 0.1577, 0.0747, 0.3927], ["K", "4e", 0.1879, 0.6606, 0.4209], ["Te", "4e", 0.3315, 0.6301, 0.6814], ["Cl", "4e", 0.3284, 0.129, 0.5954], ["F", "4e", 0.065, 0.137, 0.902], ["F", "4e", 0.104, 0.007, 0.229], ["F", "4e", 0.126, 0.747, 0.24], ["F", "4e", 0.367, 0.503, 0.588], ["F", "4e", 0.371, 0.729, 0.101]]}}, "notes_on_the_results": {"notes": ["The relaxed crystal is itself among the listed phases, one from the Materials Project, and the Materials Project or the COD lists a sample in its space group.", "No moments survive from a start with parallel spins.", "The band gap is direct, at a point near k = (0, 0.22, 0). The valence bands are as high at Γ, to within 0.01 eV. Here k is in the reciprocal axes of the conventional cell.", "Its band edges weren't searched for again with spin–orbit coupling, so its gap with that may be too wide."]}, "run_times": {"relaxation_and_ground_state": ["The learned potential PET-MAD, first guess at the structure, which DFT may not use (36 atoms): 11 s on 4 vCPUs (AMD EPYC).", "r²SCAN single point, 2 runs (36 atoms): 10 s (16 k-points, spin-polarised) and 20 s (60 k-points) on 16 vCPUs (AMD EPYC).", "r²SCAN single point (36 atoms, 12 k-points): 18 s on 4 vCPUs (AMD EPYC).", "r²SCAN relaxation (36 atoms, 16 k-points, 6 steps): 12 s on 16 vCPUs (AMD EPYC).", "r²SCAN single point with band energies, 3 runs (36 atoms, 16 k-points): from 9 s (bands at 9 k-points) to 28 s (bands at 55 k-points) on 16 vCPUs (AMD EPYC), summing to 50 s.", "r²SCAN+SOC single point with band energies (36 atoms, 12 k-points, bands at 12 k-points): 32 s on 16 vCPUs (AMD EPYC).", "Together these used 35 vCPU-minutes."]}}